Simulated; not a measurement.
{"formula": "BiZnF5", "space_group": "C2/c", "property": "large polarons", "method": {"name": "r²SCAN, by Fröhlich's model and Feynman's solution of it, from the band masses, the Born charges and the vibrations at Γ", "program": "dft", "known_error": "In our tests on six simple semiconductors and halides, the electrons' coupling lay within 20% of the value that follows from measurements in five (listed by Devreese, arXiv:cond-mat/0004497) and was half of it in CuCl (whose measured phonon we took from memory), and holes, edges of d or f bands and compounds of Pb, Bi or Po weren't tested."}, "notes": ["Spin–orbit coupling is left out. Where an edge is made of the levels of Bi, other than s levels, it can change that carrier's mass severalfold, and the other values change with the mass.", "Masses are in electron masses, at the polar phonons' energy from each band edge, and α is the Fröhlich coupling. The model leaves out short-range forces, which can trap a carrier whatever its α.", "Here k is in the reciprocal vectors of the cell that is given.", "The remaining notes are on the crystal's structure and ground state.", "Without spin–orbit coupling, the gap in r²SCAN of a compound of Pb, Bi or Po can be far wider than the real one, as it is in PbTe and Bi₂Te₃.", "With spin–orbit coupling a gap in r²SCAN is usually too narrow, so it needn't be nearer the real one than the gap without."], "caution": "Some of these results are doubtful; see the notes after them.", "values": {"electron_frohlich_coupling": null, "electron_polaron_binding_meV": null, "electron_polaron_mass_m_e": null, "hole_frohlich_coupling": null, "hole_polaron_binding_meV": null, "hole_polaron_mass_m_e": null, "mean_longitudinal_polar_phonon_meV": null}, "structure": {"cell": {"a": 9.16, "b": 6.74, "c": 7.724, "beta": 114.88}, "sites": [["Bi", "4e", 0, 0.4465, 0.25], ["Zn", "4a", 0, 0, 0], ["F", "4e", 0, 0.0918, 0.25], ["F", "8f", 0.0033, 0.3071, 0.9582], ["F", "8f", 0.2357, 0.0091, 0.6194]], "relaxed_in": "r²SCAN", "starting_structure": "a calculated one from the Alexandria database"}, "ground_state": {"method": "r²SCAN", "program": "dft", "energy_above_hull_meV_per_atom": 61, "magnetic_order": "none"}, "notes_on_the_results": {"notes": ["A vibration at Γ is too near zero to tell whether the crystal would distort. It lies at 17i cm⁻¹, and its kinetic energy is 97% F.", "ε∞ is 2.65. What follows is for the undistorted crystal, and leaves out any vibration that stays imaginary with the long wave's own field. By the others, 1/ε∞ − 1/ε₀, as a mean over directions, is 0.301. The longitudinal polar modes that screen most lie between 25 and 67 meV. Of all this, only ε∞ counts as a value.", "Electrons, at the zone-boundary point k = (0.5, 0.5, 0): the conductivity mass is 0.74, and α uses ⟨√m⟩² = 0.74. Summed over the polar modes, α is 4.57, and with a mean phonon of 46 meV the length √(ħ/2mω) is 10.6 Å. The polaron is bound by 225 meV, and its mass is 2.4. None of these numbers for the electrons counts as a value, since the crystal may distort.", "Holes, at the zone-boundary point k = (0.5, 0.5, 0): the conductivity mass is 1.2, and α uses ⟨√m⟩² = 1.8. Summed over the polar modes, α is 7.13, and with a mean phonon of 46 meV the length √(ħ/2mω) is 6.9 Å. The polaron is bound by 379 meV, and its mass is 140. With the band's anisotropy, the coupling is taken to add to the polaron's mass as α = 10.08 would in a round band. By direction and band, the masses run from about 0.52 to 14 or more, so one mass stands for them only roughly. The polaron's binding and mass are unsure, since so strongly coupled a carrier may well trap itself and hop, which a large polaron's model doesn't describe. None of these numbers for the holes counts as a value, since the crystal may distort.", "The remaining notes are on the crystal's structure and ground state.", "Learned potentials relaxed some other structures of this formula and put them higher, and DFT didn't calculate them, so one may still be lower."]}, "run_times": {"this_property": ["r²SCAN DFPT Γ-point phonons, permittivity and Born charges with their ground state (14 atoms, 48 k-points, further k-points of its own for the field's response): 24 s on 16 vCPUs (AMD EPYC).", "r²SCAN single point with band energies (14 atoms, 48 k-points, bands at 189 k-points): 10 s on 16 vCPUs (AMD EPYC).", "r²SCAN single point with band energies, 3 runs (14 atoms, 48 k-points): from 8 s (bands at 5 k-points) to 10 s (bands at 15 k-points) on 4 vCPUs (AMD EPYC), summing to 27 s.", "Together these used 11 vCPU-minutes."]}}